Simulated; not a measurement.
{"formula": "Ba6PtAu", "space_group": "P-31c", "property": "Bader charges", "method": {"name": "r²SCAN, with Bader's analysis of the density", "program": "our DFT code", "known_error": "In our tests on over 100 crystals, our DFT code's and VASP's mean charges of an element differed by 0.01 e in the median, and by about 0.3 e at most, in perchlorates, where our DFT code's match a calculation with all the electrons."}, "notes": ["A Bader charge is not an oxidation state: in a salt it's usually smaller, and in an alloy it also counts how the atoms share the space.", "Our own script averages the atoms' charges, and gives any maximum of the density on a bond between two like atoms of a non-metal or metalloid to those atoms.", "The values leave out spin–orbit coupling."], "caution": "Some of these results are doubtful; see the notes after them.", "values": {"mean_charges_e": null}, "structure": {"cell": {"a": 7.953, "c": 15.173}, "sites": [["Ba", "12i", 0.0059, 0.3246, 0.1213], ["Pt", "2b", 0, 0, 0], ["Au", "2c", "1/3", "2/3", 0.25]], "relaxed_in": "r²SCAN", "starting_structure": "a calculated one from the Alexandria database"}, "ground_state": {"method": "r²SCAN", "program": "our DFT code", "energy_above_hull_meV_per_atom": 7, "magnetic_order": "ferromagnetic"}, "notes_on_the_results": {"notes": ["A run for this analysis departs from the ground state's: a moment differs by 0.50 μB. So one of the two isn't converged, or they are in different states. For that reason its figures, which follow, don't count as the crystal's values.", "Bader charges, in e, as each element's mean: Ba +0.66, Pt −2.13 and Au −1.82.", "The atoms' regions have mean volumes, in Å³, of: Ba 51.6, Pt 51.1 and Au 54.6.", "The remaining notes are on the crystal's structure and ground state.", "DFT often gives a metal weak moments that the real one lacks, so this one's may not be real."]}, "run_times": {"this_property": ["Our DFT code, r²SCAN single point with Bader charges (16 atoms, 150 k-points, spin-polarised): 3.0 min on 16 vCPUs (AMD EPYC)."]}}